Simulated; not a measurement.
{"formula": "C18H18Br2N2", "space_group": "P2_1/c", "property": "effective masses", "method": {"name": "r²SCAN+rVV10 without spin–orbit coupling or phonons, as the bare bands' conductivity masses, averaged over each edge's carriers at 300 K", "program": "The DFT code and BoltzTraP2 26.3.1"}, "notes": ["A carrier's mass is the harmonic mean over directions.", "The distance to the next band is the least at one k-point, among the states within 0.1 eV of the edge.", "Spin–orbit coupling splits a degenerate valence top, and can make the holes' density-of-states mass lighter.", "Values are capped at 50 mₑ. A heavier mass is only rough, and the interpolation's noise can make it far too light.", "Coordinates of k are in the reciprocal axes of the conventional cell.", "The remaining notes are on the crystal's structure and ground state.", "In a crystal of molecules, the gap in r²SCAN+rVV10 was typically 35 to 45% narrower than by G₀W₀ in our tests."], "caution": "Some of these results are doubtful; see the notes after them.", "structure": {"cell": {"a": 11.136, "b": 9.302, "c": 8.221, "beta": 98.41}, "sites": [["C", "4e", 0.0049, 0.1863, 0.4483], ["C", "4e", 0.0099, 0.0305, 0.2155], ["C", "4e", 0.0559, 0.6169, 0.1899], ["C", "4e", 0.1301, 0.1745, 0.4892], ["C", "4e", 0.1346, 0.0169, 0.2541], ["C", "4e", 0.1866, 0.638, 0.2363], ["C", "4e", 0.193, 0.0906, 0.3905], ["C", "4e", 0.3699, 0.6312, 0.4157], ["C", "4e", 0.433, 0.0105, 0.9675], ["H", "4e", 0.039, 0.0264, 0.8885], ["H", "4e", 0.0463, 0.7514, 0.9766], ["H", "4e", 0.1853, 0.5474, 0.6776], ["H", "4e", 0.1775, 0.2293, 0.596], ["H", "4e", 0.2353, 0.6827, 0.1406], ["H", "4e", 0.3879, 0.7073, 0.5184], ["H", "4e", 0.3868, 0.0607, 0.0617], ["H", "4e", 0.4076, 0.6782, 0.311], ["H", "4e", 0.4224, 0.0838, 0.862], ["N", "4e", 0.2401, 0.6097, 0.3803], ["Br", "4e", 0.3646, 0.0757, 0.4434]], "relaxed_in": "r²SCAN+rVV10", "starting_structure": "a measured one from the Crystallography Open Database"}, "values": {"electron_mass_mₑ": 2.4, "electron_masses_by_direction_mₑ": {"at 19° from the normal to the bc plane": 1.1, "along b": 6.2, "at 19° from c": 6.6}, "electron_density_of_states_mass_mₑ": 3.1, "effective_density_of_conduction_states_at_300_K_per_cm3": 1.4e+20, "conduction_bottom_at": "zone-boundary point k = (0.5, 0, 0)", "distance_to_the_next_conduction_band_eV": 0.0, "hole_mass_mₑ": 13, "hole_masses_by_direction_mₑ": {"at 7° from [101]": 5.4, "along b": "over 50", "at 24° from c": "over 50"}, "hole_density_of_states_mass_mₑ": 16, "effective_density_of_valence_states_at_300_K_per_cm3": 1.6e+21, "valence_top_at": "zone-boundary point k = (0, 0.5, 0)", "distance_to_the_next_valence_band_eV": 0.0}, "ground_state": {"method": "r²SCAN+rVV10", "program": "dft", "energy_above_hull_meV_per_atom": 255, "magnetic_order": "none"}, "notes_on_the_results": {"notes": ["Holes, whose edge lies at the zone-boundary point k = (0, 0.5, 0): 5.39 mₑ at 7° from [101], 53 along b and 54 at 24° from c, with a harmonic mean of 13.5. Their density-of-states mass, with all bands and valleys, is 16.0 mₑ. Two bands meet at the edge, to within 5 meV.", "HSE06 puts the valence top at Γ, so the holes' masses may differ from these."], "on_the_method": {"known_error": "We have no test on crystals of molecules or on bands as narrow as its holes', whose masses depend strongly on the functional, and whose real carriers often hop as small polarons."}}, "run_times": {"this_property": ["r²SCAN+rVV10 single point with band energies, 7 runs (80 atoms, 12 k-points): from 12 s (bands at 5 k-points) to 3.0 min (bands at 320 k-points) on 16 vCPUs (Intel Xeon), summing to 9.8 min.", "BoltzTraP2, band interpolation and Boltzmann transport (80 atoms, 12 bands, 408 irreducible k-points): 7 s on 4 vCPUs (AMD EPYC).", "Together these used 2.6 vCPU-hours."]}}